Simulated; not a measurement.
{"property": "formation energy and charge levels of a defect in a 2D semiconductor or insulator", "host": "monolayer WS₂ (2H)", "formula": "WS2", "defect": "Y on a site of S", "symbol": "Y_S", "series": ["Atoms on a site of S, in monolayer WS₂, with what is put in changing", "Monolayers with Y on the site of an anion, with the host changing"], "method": "Plane-wave PAW DFT in our DFT code, on a free-standing monolayer that repeats only in its plane, with no symmetry and no vibrations. r²SCAN+rVV10 made 70 rough relaxations in a cell of 48 sites at one k-point, from different sites, remade bonds, random moves and net spins, and from the lowest neutral shapes among 120 relaxations in the learned potential PET-MAD and in another. r²SCAN+rVV10 relaxed the lowest few at each charge in the main cell of 108 sites at Γ, and HSE06, which has no dispersion here, relaxed the lowest few of those, and each charge's shape at the next. r²SCAN+rVV10 also tried HSE06's lowest. rev-vdW-DF2 relaxed only r²SCAN+rVV10's lowest, or failing that HSE06's. Each of these three functionals has its own lattice, which is held. Forces were brought under 0.025 eV/Å. The charges from −2 to +2 were tried. The screened hybrid is a single point on HSE06's structure. It is r²SCAN with a share of exact exchange that follows the sheet's calculated screening, from 7% at short range to 100% at long range. Spin–orbit coupling is only in the values that name it, which are single points with any moment along the normal. Each listed charge's lowest state in the main cell was tested by our DFT code's search for lower electronic states. A charged cell is corrected to a lone defect by our own form of the dielectric-slab correction (after Komsa and others, Phys. Rev. X 4, 031044), with r²SCAN+rVV10's static polarisabilities and the far atoms' potentials.", "lab_check_and_known_error": "This kind missed its lab check for levels, sites and ionisation energies, and passed it for the type of doping. The levels were measured by tunnelling in Mo and W dichalcogenides on substrates, while these sheets are free, and are themselves uncertain by 0.1 to 0.35 eV. With spin–orbit shifts added, HSE06's one-electron levels missed 21 measured depths by 0.30 eV on average (14% of the gap, against a mark of 10%), mostly by being shallower, and ordered 87% of clearly different pairs rightly. Its charge transition levels missed 12 by 0.29 eV (15%), the screened hybrid's by 0.27 (14%), and both ordered only 55% rightly. HSE06 had the measured type of doping in 24 of 26 cases, and the site, shape or spin in 10 of 14, some of them measured on thicker crystals, and two hosts' ionisation energies missed by 3% on average. Before doubtful measurements were set aside those were 25 of 29, 10 of 15 and, for three hosts, 6%. No formation energy was checked against a measurement. In r²SCAN+rVV10, and mostly in Mo and W dichalcogenides, a cell about twice as large moved formation energies and levels by 0.02 eV on average (under 1% of the mean energy or gap), though a shallow carrier's can move by 0.2. In that functional VASP repeated 49 formation energies to 0.02 eV on average (0.7% of their mean size), and 99 levels to under 0.01 eV (0.3% of the gap). In 59 cases from across this kind, a search with three times the starts found an HSE06 state that was over 0.1 eV lower (4% of a typical gap) at 10 of 195 charges, by up to 0.85 eV, though at none in a Mo or W dichalcogenide.", "definitions": "A defect counts as named while its guests stay near their sites and no other atom leaves its own by most of a bond. Other defects of the same atoms, such as swaps, weren't searched in full. Charge transition levels are thermodynamic, between the lowest shapes and spins found at each charge, and include the weakly screened energy of charging a sheet in vacuum. Of the band gaps, only the screened hybrid's and G₀W₀'s have that energy too, so a level just beyond another method's edge (a negative depth) can be inside a free sheet's gap. The screened hybrid's depths can be a few tenths of an eV too large, as its gap is mostly wider than G₀W₀'s and lacks spin–orbit coupling. A substrate or a dielectric would narrow the gap, and make donors and acceptors shallower. A carrier spreads over the cell if its mean weight on the outer half of the atoms is over 60% of that on all. A charge that is only such a carrier isn't counted, and a method that doesn't hold a charge has no value for its levels. A defect that is positive at mid-gap acts as a donor, and one that is negative as an acceptor, while a neutral one may still be a deep trap. There two charges are given where a level lies within 0.1 eV, and a neutral defect's spread carrier counts as given up. The screening length is 2π times the in-plane polarisability. One-electron levels are Kohn–Sham eigenvalues above that method's valence band, aligned by the far atoms with no charge correction. They're among the ten bands on either side of the last filled one, less those that spread over the cell. Without spin or spin–orbit coupling each holds two electrons. HSE06's solid reservoirs have r²SCAN+rVV10's cells, which are scaled to its own minimum unless they hold layers, chains or molecules. In a limit that is rich in one of the host's elements, the monolayer sets the other's, and no further compound is considered. A method in which the monolayer is unstable against its elements has no such limits. Heights count from the bent sheet, and nearest atoms are in Å from the defect's middle, with z along the normal. Moments are Hirshfeld's. A small v is a vacancy.", "notes": ["Y_S(+1) has another spin within 0.05 eV in HSE06, so its spin is undecided.", "In HSE06 the level to the charge +2 lies well inside the valence band, and isn't listed.", "At the charge -2, r²SCAN+rVV10 didn't hold a further electron at the defect."], "host_values": {"lattice_constants_Å": {"HSE06": [3.159], "r²SCAN+rVV10": [3.17], "rev-vdW-DF2": [3.173]}, "bonds_in_HSE06_Å": {"W–S": [2.4]}, "band_gap_eV": {"HSE06": 2.36, "screened hybrid": 2.93, "r²SCAN+rVV10": 1.97, "rev-vdW-DF2": 1.86, "r²SCAN+rVV10 with spin–orbit coupling": 1.71, "G₀W₀ from r²SCAN, on HSE06's structure": 2.7}, "valence_band_from_the_vacuum_eV": {"HSE06": -6.11, "screened hybrid": -6.43, "r²SCAN+rVV10": -5.95, "rev-vdW-DF2": -5.93, "r²SCAN+rVV10 with spin–orbit coupling": -5.72}, "static_screening_length_in_r²SCAN+rVV10_Å": 37.7, "formation_energy_eV_per_formula_unit": {"HSE06": -2.74, "r²SCAN+rVV10": -2.55, "rev-vdW-DF2": -2.49}}, "formation_energy_when_neutral_eV": {"from hcp Y and α-S": {"HSE06": 1.96, "r²SCAN+rVV10": 1.92, "rev-vdW-DF2": 1.99}, "on the two limits": "They are lower bounds, since a guest's own compounds with the host's elements may form first, which can raise them by several eV.", "W-rich, with Y from hcp Y": {"HSE06": 0.59, "r²SCAN+rVV10": 0.65, "rev-vdW-DF2": 0.75}, "S-rich, with Y from hcp Y": {"HSE06": 1.96, "r²SCAN+rVV10": 1.92, "rev-vdW-DF2": 1.99}}, "charge_with_the_Fermi_level_at_mid_gap": {"HSE06": "0", "screened hybrid": "0", "r²SCAN+rVV10": "0", "rev-vdW-DF2": "0"}, "charges_stable_within_the_gap": {"HSE06": [1, 0, -1], "screened hybrid": [1, 0, -1]}, "charge_transition_levels": [{"transition": "(+1/0)", "from_the_vacuum_eV": {"HSE06": -5.49, "screened hybrid": -5.48, "r²SCAN+rVV10": -5.5, "rev-vdW-DF2": -5.62, "r²SCAN+rVV10 with spin–orbit coupling": -5.48}, "above_the_valence_band_eV": {"HSE06": 0.62, "screened hybrid": 0.95, "r²SCAN+rVV10": 0.46, "rev-vdW-DF2": 0.31, "r²SCAN+rVV10 with spin–orbit coupling": 0.24}, "below_the_conduction_band_eV": {"HSE06": 1.74, "screened hybrid": 1.98, "r²SCAN+rVV10": 1.52, "rev-vdW-DF2": 1.55, "r²SCAN+rVV10 with spin–orbit coupling": 1.47}}, {"transition": "(0/-1)", "from_the_vacuum_eV": {"HSE06": -4.32, "screened hybrid": -4.32, "r²SCAN+rVV10": -4.34, "rev-vdW-DF2": -4.47, "r²SCAN+rVV10 with spin–orbit coupling": -4.33}, "above_the_valence_band_eV": {"HSE06": 1.8, "screened hybrid": 2.11, "r²SCAN+rVV10": 1.61, "rev-vdW-DF2": 1.46, "r²SCAN+rVV10 with spin–orbit coupling": 1.4}, "below_the_conduction_band_eV": {"HSE06": 0.56, "screened hybrid": 0.82, "r²SCAN+rVV10": 0.36, "rev-vdW-DF2": 0.4, "r²SCAN+rVV10 with spin–orbit coupling": 0.32}}], "agreement_of_the_methods": "HSE06, r²SCAN+rVV10 and rev-vdW-DF2 agree on the sign of the formation energy from the elements, and span 0.07 eV, or 4% of the largest. HSE06, screened hybrid, r²SCAN+rVV10 and rev-vdW-DF2 agree on its charge at mid-gap. From the vacuum, the 4 functionals' (+1/0) levels span 0.14 eV, or 6% of HSE06's gap. From the vacuum, the 4 functionals' (0/-1) levels span 0.15 eV, or 6% of HSE06's gap.", "states": [{"charge": 1, "method": "HSE06", "net_spin_μB": 2, "structure": "One Y lies 0.75 Å outwards from a site of S, with 3 W at 2.99 (×2) and 3.01 Å and 6 S at 3.10 (×2), 3.12 (×3) and 3.14 Å.", "largest_moments_μB": ["Y 0.51", "W 0.37", "W 0.37", "W 0.37"], "Bader_charges_e": ["Y +1.69"], "one_electron_levels_in_the_gap_eV": {"HSE06": ["0.14 (×2): up, filled, 58% on W, 27% on S, 15% on Y", "2.29: up, empty, 41% on S, 39% on W, 20% on Y", "1.30 (×2): down, empty, 53% on W, 26% on S, 22% on Y", "2.35: down, empty, 41% on S, 41% on W, 18% on Y"], "r²SCAN+rVV10 with spin–orbit coupling": ["0.68: empty", "0.75: empty", "1.65: empty", "1.68: empty"]}, "charge_correction_eV": 0.95, "nearest_atoms": ["Y 0.00 0.00 2.19", "W -1.56 0.90 -0.22", "W -0.02 -1.77 -0.22", "W 1.53 0.90 -0.22", "S -1.53 2.64 1.46", "S 1.50 -2.61 1.46", "S 3.01 0.00 1.46", "S 1.49 2.64 1.46", "S -3.05 0.00 1.46", "S -1.54 -2.61 1.46", "S -0.02 0.01 -1.80"], "next_states_found": [{"higher_by_eV": {"HSE06": 0.02}, "net_spin_μB": 0, "structure": "One Y lies 0.76 Å outwards and 0.47 Å sideways from a site of S, with 4 S at 2.79 (×2) and 3.09 (×2) Å and 5 W at 2.84, 3.13 (×2) and 4.11 (×2) Å."}]}, {"charge": 0, "method": "HSE06", "net_spin_μB": 1, "structure": "One Y lies 0.67 Å outwards and 0.22 Å sideways from a site of S, with 5 W at 2.87, 2.98, 3.00, 4.14 and 4.18 Å and 6 S at 2.93, 2.96, 3.07, 3.11, 3.31 and 3.33 Å.", "largest_moments_μB": ["W 0.32", "W 0.28", "Y 0.22"], "Bader_charges_e": ["Y +1.59"], "one_electron_levels_in_the_gap_eV": {"HSE06": ["0.57: up, filled, 55% on W, 25% on S, 20% on Y", "0.60: up, filled, 54% on W, 27% on S, 19% on Y", "0.70: down, filled, 54% on W, 25% on S, 21% on Y", "1.71: down, empty, 54% on W, 26% on S, 20% on Y"], "r²SCAN+rVV10 with spin–orbit coupling": ["0.41: filled", "0.45: filled", "0.54: filled", "1.09: empty"]}, "nearest_atoms": ["Y 0.00 0.00 2.12", "W -0.22 -1.90 -0.19", "W -1.74 0.72 -0.19", "W 1.42 0.79 -0.24", "S 1.36 2.51 1.45", "S 2.88 -0.12 1.45", "S -1.69 2.48 1.47", "S 1.33 -2.74 1.47", "S -1.73 -2.77 1.46", "S -3.24 -0.16 1.46", "S -0.17 -0.13 -1.77"]}, {"charge": -1, "method": "HSE06", "net_spin_μB": 0, "structure": "One Y lies 0.61 Å outwards from a site of S, with 3 W at 2.90 Å and 6 S at 3.10 Å.", "Bader_charges_e": ["Y +1.50"], "one_electron_levels_in_the_gap_eV": {"HSE06": ["0.02: filled, 56% on W, 43% on S", "1.07 (×2): filled, 55% on W, 25% on S, 20% on Y"], "r²SCAN+rVV10 with spin–orbit coupling": ["0.85 (×2): filled", "0.92 (×2): filled"]}, "charge_correction_eV": 0.68, "nearest_atoms": ["Y 0.00 0.00 2.05", "W 0.00 -1.82 -0.21", "W -1.58 0.91 -0.21", "W 1.57 0.91 -0.21", "S -1.52 2.64 1.46", "S 1.52 -2.64 1.46", "S 1.51 2.64 1.46", "S -3.05 -0.01 1.46", "S -1.53 -2.64 1.46", "S 3.04 -0.01 1.46", "S 0.00 0.00 -1.76"]}], "run_times": ["r²SCAN+rVV10 single point in our DFT code (48 atoms): 13 s on 4 vCPUs (AMD EPYC).", "r²SCAN+rVV10 rough relaxations of the search, up to eight in turn, in our DFT code, 16 runs (48 atoms): 51 to 5,297 s each on 4 vCPUs (AMD EPYC, Intel Xeon).", "relaxations with a learned potential, and not DFT (48 atoms): 9 s on one shared H100.", "relaxations with the learned potential PET-MAD, and not DFT (48 atoms): 145 s on 16 vCPUs (AMD EPYC).", "r²SCAN+rVV10 single point in our DFT code, 6 runs (108 atoms): 21 to 108 s each on 16 vCPUs (AMD EPYC, Intel Xeon).", "r²SCAN+rVV10 relaxation in our DFT code, 7 runs (108 atoms): 45 to 143 s each on 16 vCPUs (AMD EPYC, Intel Xeon).", "HSE06 single point in our DFT code (108 atoms): 15 s on one H200.", "HSE06 relaxation in our DFT code, 13 runs (108 atoms): 14 to 32 s each on one H200.", "HSE06 search for a lower electronic state in our DFT code, 4 runs (108 atoms): 31 to 42 s each on one H200.", "r²SCAN+rVV10 search for a lower electronic state in our DFT code, 5 runs (108 atoms): 202 to 387 s each on 16 vCPUs (AMD EPYC, Intel Xeon).", "screened hybrid single point in our DFT code (108 atoms): 20 s on one H200.", "screened hybrid single point with a search for a lower electronic state in our DFT code, 4 runs (108 atoms): 39 to 94 s each on one H200.", "rev-vdW-DF2 single point in our DFT code (108 atoms): 19 s on 16 vCPUs (AMD EPYC).", "rev-vdW-DF2 relaxation with a search for a lower electronic state in our DFT code, 4 runs (108 atoms): 44 to 179 s each on 16 vCPUs (AMD EPYC, Intel Xeon).", "r²SCAN+rVV10 spin–orbit single point in our DFT code (108 atoms): 9 s on one H200.", "r²SCAN+rVV10 spin–orbit single point with a search for a lower electronic state in our DFT code, 4 runs (108 atoms): 19 to 30 s each on one H200.", "HSE06 search for a lower electronic state in our DFT code (108 atoms): 72 s on one H100."]}